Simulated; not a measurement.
{"formula": "ZnMoO4", "space_group": "P2/c", "property": "effective masses", "method": {"name": "r²SCAN without spin–orbit coupling or phonons, as the bare bands' conductivity masses, averaged over each edge's carriers at 300 K", "program": "The DFT code and BoltzTraP2 26.3.1", "known_error": "In our tests against HSE06 with spin–orbit coupling, r²SCAN's mean masses were 8% off for the electrons of 12 semiconductors and 13% off for the holes of nine, which were mostly too light."}, "notes": ["A carrier's mass is the harmonic mean over directions.", "The distance to the next band is the least at one k-point, among the states within 0.1 eV of the edge.", "Coordinates of k are in the reciprocal axes of the conventional cell.", "The remaining notes are on the crystal's structure and ground state.", "The gap in r²SCAN is typically 20 to 30% too narrow, by our tests."], "values": {"electron_mass_mₑ": 1.3, "electron_masses_by_direction_mₑ": {"along b": 0.93, "at 32° from the normal to the bc plane": 1.4, "at 32° from c": 2.3}, "electron_density_of_states_mass_mₑ": 1.3, "effective_density_of_conduction_states_at_300_K_per_cm3": 3.8e+19, "conduction_bottom_at": "zone-boundary point k = (0, 0.5, 0)", "distance_to_the_next_conduction_band_eV": 0.65, "hole_mass_mₑ": 2.5, "hole_masses_by_direction_mₑ": {"at 19° from c": 1.7, "at 19° from the normal to the bc plane": 2.6, "along b": 4.1}, "hole_density_of_states_mass_mₑ": 7.0, "effective_density_of_valence_states_at_300_K_per_cm3": 4.6e+20, "valence_top_at": "near k = (0.03, 0.1, −0.25)", "distance_to_the_next_valence_band_eV": 0.07}, "structure": {"cell": {"a": 4.677, "b": 5.742, "c": 4.869, "beta": 90.13}, "sites": [["Zn", "2e", 0, 0.1873, 0.25], ["Mo", "2f", 0.5, 0.6898, 0.25], ["O", "4g", 0.2444, 0.1232, 0.5942], ["O", "4g", 0.2825, 0.3946, 0.0598]], "relaxed_in": "r²SCAN", "starting_structure": "a calculated one from the Materials Project"}, "ground_state": {"method": "r²SCAN", "program": "dft", "energy_above_hull_meV_per_atom": 0, "magnetic_order": "none"}, "run_times": {"this_property": ["r²SCAN single point with band energies, 2 runs (12 atoms, 72 k-points): 8 s (bands at 1 k-point) and 19 s (bands at 114 k-points) on 4 vCPUs (AMD EPYC).", "r²SCAN single point with band energies, 4 runs (12 atoms, 72 k-points): from 5 s (bands at 282 k-points) to 14 s (bands at 320 k-points) on 16 vCPUs (AMD EPYC), summing to 30 s.", "BoltzTraP2, band interpolation and Boltzmann transport (12 atoms, 5 bands, 616 irreducible k-points): 9 s on 4 vCPUs (Intel Xeon).", "Together these used 10 vCPU-minutes."]}}